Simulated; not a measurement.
{"formula": "Ti3Mo2Pd", "space_group": "P4/mmm", "property": "plasma frequency and Fermi velocity", "method": {"name": "r²SCAN", "program": "The DFT code and BoltzTraP2 26.3.1", "known_error": "In our tests on 28 metals, its plasma frequencies missed the measured ones by 13% in the median and were mostly too high, most of all in the magnets Fe and FeSn, at 1.7 and 2.6 times the measured."}, "notes": ["BoltzTraP2 interpolated the bands from 1320 irreducible k-points. The sums over the Fermi surface are at 300 K, without spin–orbit coupling. The plasma frequency is Drude's, unscreened. All electrons are taken to have one mean free path λ, which isn't calculated. Correlations that make electrons heavier are left out."], "structure": {"cell": {"a": 3.167, "c": 9.378}, "sites": [["Ti", "1a", 0, 0, 0], ["Ti", "2g", 0, 0, 0.3265], ["Mo", "2h", 0.5, 0.5, 0.1691], ["Pd", "1d", 0.5, 0.5, 0.5]], "relaxed_in": "r²SCAN", "starting_structure": "a calculated one from the Alexandria database"}, "values": {"plasma_frequency_eV": 4.65, "rms_fermi_velocity_1e5_m_per_s": 3.68, "resistivity_times_mean_free_path_1e-16_ohm_m2": 9.04, "lowest_plasma_frequency_eV": 3.73, "highest_plasma_frequency_eV": 5.04, "resistivity_times_mean_free_path_along_best_axis_1e-16_ohm_m2": 7.65, "resistivity_times_mean_free_path_along_worst_axis_1e-16_ohm_m2": 14.2}, "ground_state": {"method": "r²SCAN", "program": "dft", "energy_above_hull_meV_per_atom": 41, "magnetic_order": "none"}, "notes_on_the_results": {"notes": ["The plasma frequency is 5.04 eV in the ab plane and 3.73 along c, with a root mean square of 4.65. On their own k-mesh, these sums have 0.96 states per eV and atom at the Fermi level.", "The resistivity times λ is 7.65 × 10⁻¹⁶ Ω m² in the ab plane and 14.2 along c, with a harmonic mean of 9.04."]}, "run_times": {"this_property": ["r²SCAN single point with band energies, 5 runs (6 atoms, 432 k-points): from 13 s (bands at 90 k-points) to 23 s (bands at 320 k-points) on 4 vCPUs (AMD EPYC), summing to 93 s.", "r²SCAN single point with band energies, 2 runs (6 atoms, 432 k-points): 8 s (bands at 528 k-points) and 14 s (bands at 1,320 k-points) on 16 vCPUs (AMD EPYC).", "BoltzTraP2, band interpolation and Boltzmann transport, 4 runs (6 atoms, 8 bands): from 4 s (90 irreducible k-points) to 12 s (1,320 irreducible k-points) on 4 vCPUs (AMD EPYC), summing to 28 s.", "Together these used 14 vCPU-minutes."]}}